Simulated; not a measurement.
{"material": "ZrSi on InAs(001)", "family": "semiconductors under one contact", "design": {"semiconductor": "InAs", "face": "(001)", "contact": "ZrSi"}, "name": "ZrSi on InAs(001)", "semiconductor": "InAs", "semiconductor_face": "(001)", "contact": "ZrSi", "contact_structure": "FeB type", "contact_space_group": "Pnma", "spin": "none, so any magnetic order is left out", "terminating_element": null, "segregated_element": null, "method": "Periodic cells of alternating semiconductor and contact, each with two interfaces and its own orientation of the contact, which takes the strain. The learned potential PET-MAD chose each cell's endings and arrangement. Our DFT code then relaxed all but the semiconductor's middle in r²SCAN (PAW, 480 eV). A barrier joins r²SCAN's Fermi level to the bulk's HSE06 band edges through the electrostatic potential in that middle, with spin–orbit coupling in the valence edge. It and the interface energy are means of the cell's two interfaces. The interface energy is against the bulk semiconductor and the strained contact, whose strain energy is the learned potential's, at the chemical potentials given, which are in the middle of any range that is left free, and against the pure element for any added atoms. That with no reservoir has each cell at the potentials that favour it least, of those that the two crystals allow. A relaxation has settled once its forces are under 0.12 eV/Å and the next step promises under 0.03 eV, or once they are under 0.35 eV/Å and two steps have gained under 0.03 eV.", "check_against_measurements": {"summary": "The calculated electron barriers were compared with 84 published values, for cleanly laid metals and a few silicides on 16 semiconductors, and their difference between two semiconductors under one contact was 0.42 eV off (root mean square), or 0.38 eV without two partly finished cases. Diamond, SiC, GaN and ZnO were then set aside, as their barriers had been 0.6 to 1.2 eV off in separate checks of changing the contact, and on the other eleven it was 0.30 eV off, against 0.58 eV for predicting none, with barriers that were 0.16 eV too low on average, and nearly 0.4 eV on ZnS, ZnTe and CdTe. The difference between two contacts on one III–V crystal was worse than predicting none, and so was that between two nitrides or other such compounds on Si or Ge. On Ge, counting a later comparison, six of the seven contacts that were calculated under 0.35 eV measure 0.49 to 0.60. The ordered alloys, InAs, GaSb, AlSb, AlP, BP, BAs, BeTe, CdSe, the polar faces of CdS, compound contacts on any of these but Si and Ge, hole barriers, interface energies and the effect of changing the face are unchecked.", "properties": {"electron barrier": {"bar": "missed, with an error in a change of 0.42 eV, against a bar of 0.40 and 1.50 for predicting no change, once two partly finished cases are counted", "least_change_taken_as_resolved": "0.45 eV"}}, "failed": {"a barrier's change between two contacts on one III–V crystal": "an error in a change of 0.22 eV, against a bar of 0.40 and 0.17 for predicting no change", "a barrier's change between two nitrides or other such compounds on Si or Ge": "an error in a change of 0.36 eV, against a bar of 0.40 and 0.26 for predicting no change"}}, "notes": ["arsenic's chemical potential is against its layers as r²SCAN relaxed them, which lie much further apart than in grey arsenic", "every interface is clean and at 0 K; the search lets the outer 3 to 4 Å of each crystal mix, which for a reactive metal can take up most or all of the contact, as that may be only 11 Å thick", "the search is short and can miss the lowest arrangement, and the barriers have no image lowering or band bending", "the k-mesh is shifted to leave out the zone's centre, so states at a band's very edge aren't sampled; a negative barrier means that the Fermi level lies in the band, and its size is rough", "VASP supplied the band edges' small steps from the k-mesh to the true extrema, and the spin–orbit shift"], "caution": "Some of these results are doubtful; see the notes after them.", "electron_barrier_eV": -0.41, "hole_barrier_eV": 0.66, "hse06_band_gap_eV": 0.25, "interface_energy_J_per_m2": 0.57, "interface_energy_with_no_reservoir_J_per_m2": 1.58, "values_are": "means over the cells", "cells_without_a_result": 0, "barrier_standard_error_eV": 0.07, "barrier_standard_error_is": "from these cells' scatter", "chemical_potentials_against_the_elements_eV": {"In": -0.39, "As": -0.39, "Zr": -0.99, "Si": -0.99}, "cells": [{"contact_face": "(011)", "contact_strains_percent": [4.6, -2.5], "area_angstrom2": 93.3, "formula": "As48In40Si32Zr41", "electron_barrier_eV": -0.46, "hole_barrier_eV": 0.71, "interface_energy_J_per_m2": 0.32, "rough_electron_barriers_at_the_semiconductors_upper_and_lower_faces_from_the_field_in_its_middle_eV": [-0.3, -0.63], "k_mesh": [4, 4, 1], "largest_force_eV_per_angstrom": 0.085, "relaxation_settled": true, "thickest_mixed_layer_angstrom": 0.8, "contact_atoms": 73, "contact_atoms_over_3.6_angstrom_from_the_semiconductors": 51, "structure_from_the_learned_potential": {"lattice_angstrom": [[4.319, 8.638, 0.0], [-8.638, 4.319, 0.0], [-2.186, 5.402, 40.707]], "species": ["Zr", "Zr", "Zr", "Zr", "Si", "Si", "Si", "Si", "Si", "Si", "Si", "Si", "Zr", "Zr", "Zr", "Zr", "Zr", "Zr", "Zr", "Zr", "As", "As", "As", "As", "As", "As", "Zr", "In", "In", "In", "In", "In", "As", "As", "As", "As", "As", "In", "In", "In", "In", "In", "As", "As", "As", "As", "As", "In", "In", "In", "In", "In", "As", "As", "As", "As", "As", "In", "In", "In", "In", "In", "As", "As", "As", "As", "As", "In", "In", "In", "In", "In", "As", "As", "As", "As", "As", "In", "In", "In", "In", "In", "As", "As", "As", "As", "As", "In", "In", "In", "In", "In", "As", "As", "As", "As", "As", "In", "In", "In", "In", "In", "As", "As", "As", "As", "As", "As", "As", "Zr", "Zr", "Zr", "Zr", "Zr", "Zr", "Zr", "Zr", "Si", "Si", "Si", "Si", "Si", "Si", "Si", "Si", "Zr", "Zr", "Zr", "Zr", "Zr", "Zr", "Zr", "Zr", "Si", "Si", "Si", "Si", "Si", "Si", "Si", "Si", "Zr", "Zr", "Zr", "Zr", "Zr", "Zr", "Zr", "Zr", "Si", "Si", "Si", "Si", "Si", "Si", "Si", "Si", "Zr", "Zr", "Zr", "Zr"], "cartesian_positions_angstrom": [[-1.772, 8.426, -17.557], [1.805, 8.554, -17.56], [-4.71, 6.328, -17.538], [0.392, 1.952, -17.536], [-0.122, 10.538, -16.783], [-4.267, 12.144, -16.776], [2.011, 4.093, -16.78], [-2.092, 5.634, -16.75], [-0.005, 6.94, -16.163], [-4.146, 8.557, -16.14], [-2.046, 2.235, -16.031], [-6.544, 4.754, -15.863], [2.574, 6.273, -15.248], [-2.555, 10.667, -15.23], [-3.971, 4.102, -15.219], [-0.265, 4.273, -15.205], [-0.443, 0.714, -14.601], [0.541, 9.102, -14.607], [-5.97, 7.05, -14.594], [-2.391, 7.113, -14.552], [-4.265, 9.002, -13.759], [0.177, 6.538, -13.432], [-0.639, 10.907, -13.184], [-4.09, 5.716, -13.024], [0.438, 2.709, -12.999], [-4.581, 11.642, -12.907], [-6.481, 4.405, -12.914], [-2.17, 1.8, -12.1], [-1.896, 6.292, -11.444], [1.903, 6.617, -11.327], [-2.493, 10.627, -11.21], [-6.206, 6.849, -11.22], [-2.104, 3.997, -10.214], [-6.494, 4.422, -9.967], [2.081, 8.813, -9.936], [-2.2, 8.453, -9.878], [2.244, 4.559, -9.73], [-4.201, 4.268, -8.552], [-0.103, 4.255, -8.452], [4.257, 8.687, -8.432], [-0.008, 8.66, -8.338], [-4.256, 8.627, -8.196], [-0.007, 10.837, -6.894], [-4.307, 6.374, -6.9], [-4.302, 10.865, -6.87], [0.0, 2.159, -6.876], [-0.02, 6.437, -6.922], [2.16, 6.478, -5.344], [-2.16, 2.16, -5.344], [-2.16, 6.478, -5.344], [-2.16, 10.797, -5.344], [-6.478, 6.478, -5.344], [2.16, 8.638, -3.818], [-2.16, 4.319, -3.818], [-2.16, 8.638, -3.818], [-6.478, 4.319, -3.818], [2.16, 4.319, -3.818], [-4.319, 8.638, -2.29], [0.0, 0.0, -2.29], [0.0, 4.319, -2.29], [0.0, 8.638, -2.29], [-4.319, 4.319, -2.29], [-4.319, 10.797, -0.764], [0.0, 2.16, -0.764], [0.0, 6.478, -0.764], [-4.319, 2.16, -0.764], [-4.319, 6.478, -0.764], [-2.16, 6.478, 0.764], [-2.16, 10.797, 0.764], [-6.478, 6.478, 0.764], [2.16, 6.478, 0.764], [-2.16, 2.16, 0.764], [-2.16, 8.638, 2.29], [-6.478, 4.319, 2.29], [2.16, 4.319, 2.29], [2.16, 8.638, 2.29], [-2.16, 4.319, 2.29], [0.0, 4.319, 3.818], [0.0, 8.638, 3.818], [-4.319, 4.319, 3.818], [-4.319, 8.638, 3.818], [4.319, 8.638, 3.818], [0.0, 6.478, 5.344], [-4.319, 2.16, 5.344], [-4.319, 6.478, 5.344], [-4.319, 10.797, 5.344], [0.0, 2.16, 5.344], [-6.516, 6.534, 6.862], [2.168, 6.461, 6.897], [-2.15, 2.129, 6.874], [-2.131, 6.463, 6.803], [-2.176, 10.805, 6.871], [-2.161, 8.592, 8.321], [-2.108, 4.336, 8.36], [-6.546, 4.369, 8.386], [2.124, 8.622, 8.442], [-6.427, 8.634, 8.526], [-4.304, 4.792, 9.77], [-4.237, 7.705, 9.783], [-0.071, 8.825, 9.93], [-0.035, 0.083, 9.953], [-0.012, 4.425, 9.951], [-4.678, 2.547, 11.2], [-0.799, 2.186, 11.513], [0.251, 6.75, 11.722], [-2.778, 8.596, 11.848], [-4.653, 11.612, 12.299], [-6.443, 6.823, 12.459], [-2.643, 5.054, 12.483], [0.057, 4.383, 13.12], [-2.08, 10.808, 13.161], [-2.839, 2.402, 13.154], [-4.94, 8.939, 13.268], [0.244, 0.871, 13.846], [-1.877, 7.259, 13.896], [1.662, 7.397, 13.898], [-4.861, 5.26, 14.045], [-0.273, 9.371, 14.639], [-6.797, 7.299, 14.778], [-2.262, 4.533, 14.806], [-4.409, 11.07, 14.824], [2.168, 9.62, 15.395], [-6.68, 3.701, 15.42], [-4.27, 7.471, 15.44], [-0.162, 5.828, 15.447], [2.414, 5.174, 16.226], [-4.1, 2.963, 16.218], [-0.512, 3.08, 16.233], [-2.651, 9.578, 16.243], [-2.634, 5.983, 17.031], [3.834, 8.171, 17.027], [0.274, 8.046, 16.992], [-6.207, 5.886, 17.008], [-2.221, 11.768, 17.8], [-0.05, 5.285, 17.802], [-2.404, 1.519, 17.788], [-4.554, 8.002, 17.798], [2.02, 6.602, 18.513], [-4.465, 4.419, 18.505], [-2.107, 8.196, 18.514], [0.045, 1.733, 18.525], [-1.877, 3.732, 19.298], [-4.03, 10.21, 19.301], [-0.468, 10.302, 19.298], [1.697, 3.836, 19.301], [-0.437, 6.716, 20.082], [-6.927, 4.562, 20.074], [2.473, 8.788, 20.079], [-4.009, 6.613, 20.069], [-4.341, 3.869, 20.856], [2.14, 6.026, 20.861], [-0.196, 2.272, 20.871], [-2.357, 8.71, 20.863], [-4.432, 11.643, 21.581], [-2.251, 5.173, 21.58], [0.094, 8.923, 21.579], [-6.401, 6.777, 21.574], [0.325, 4.479, 22.411], [-1.842, 10.924, 22.325], [-2.599, 2.416, 22.354], [-4.756, 8.887, 22.348]]}, "structure_relaxed_in_r2scan": {"lattice_angstrom": [[4.319, 8.638, 0.0], [-8.638, 4.319, 0.0], [-2.127, 5.408, 40.745]], "species": ["Zr", "Zr", "Zr", "Zr", "Si", "Si", "Si", "Si", "Si", "Si", "Si", "Si", "Zr", "Zr", "Zr", "Zr", "Zr", "Zr", "Zr", "Zr", "As", "As", "As", "As", "As", "As", "Zr", "In", "In", "In", "In", "In", "As", "As", "As", "As", "As", "In", "In", "In", "In", "In", "As", "As", "As", "As", "As", "In", "In", "In", "In", "In", "As", "As", "As", "As", "As", "In", "In", "In", "In", "In", "As", "As", "As", "As", "As", "In", "In", "In", "In", "In", "As", "As", "As", "As", "As", "In", "In", "In", "In", "In", "As", "As", "As", "As", "As", "In", "In", "In", "In", "In", "As", "As", "As", "As", "As", "In", "In", "In", "In", "In", "As", "As", "As", "As", "As", "As", "As", "Zr", "Zr", "Zr", "Zr", "Zr", "Zr", "Zr", "Zr", "Si", "Si", "Si", "Si", "Si", "Si", "Si", "Si", "Zr", "Zr", "Zr", "Zr", "Zr", "Zr", "Zr", "Zr", "Si", "Si", "Si", "Si", "Si", "Si", "Si", "Si", "Zr", "Zr", "Zr", "Zr", "Zr", "Zr", "Zr", "Zr", "Si", "Si", "Si", "Si", "Si", "Si", "Si", "Si", "Zr", "Zr", "Zr", "Zr"], "cartesian_positions_angstrom": [[-1.785, 8.437, -17.572], [1.798, 8.543, -17.573], [-4.714, 6.338, -17.548], [0.38, 1.967, -17.555], [-0.127, 10.528, -16.793], [-4.274, 12.146, -16.788], [1.998, 4.095, -16.776], [-2.11, 5.642, -16.766], [-0.011, 6.926, -16.154], [-4.146, 8.575, -16.129], [-2.056, 2.24, -16.05], [-6.554, 4.756, -15.928], [2.592, 6.277, -15.242], [-2.562, 10.673, -15.259], [-3.982, 4.104, -15.249], [-0.277, 4.261, -15.223], [-0.434, 0.729, -14.614], [0.55, 9.091, -14.619], [-5.942, 7.013, -14.588], [-2.395, 7.119, -14.568], [-4.283, 8.975, -13.718], [0.181, 6.53, -13.484], [-0.652, 10.894, -13.219], [-4.05, 5.637, -13.011], [0.429, 2.718, -13.0], [-4.614, 11.654, -12.926], [-6.502, 4.397, -12.925], [-2.145, 1.734, -12.101], [-1.874, 6.319, -11.464], [1.884, 6.591, -11.316], [-2.499, 10.641, -11.23], [-6.165, 6.873, -11.275], [-2.101, 3.999, -10.208], [-6.496, 4.458, -9.972], [2.091, 8.792, -9.891], [-2.195, 8.482, -9.852], [2.249, 4.538, -9.697], [-4.208, 4.28, -8.576], [-0.107, 4.251, -8.462], [4.281, 8.683, -8.435], [-0.006, 8.674, -8.325], [-4.247, 8.632, -8.19], [-0.01, 10.86, -6.875], [-4.308, 6.371, -6.881], [-4.301, 10.872, -6.845], [0.002, 2.159, -6.86], [-0.02, 6.437, -6.904], [2.16, 6.478, -5.344], [-2.16, 2.16, -5.344], [-2.16, 6.478, -5.344], [-2.16, 10.797, -5.344], [-6.478, 6.478, -5.344], [2.16, 8.638, -3.818], [-2.16, 4.319, -3.818], [-2.16, 8.638, -3.818], [-6.478, 4.319, -3.818], [2.16, 4.319, -3.818], [-4.319, 8.638, -2.29], [0.0, 0.0, -2.29], [0.0, 4.319, -2.29], [0.0, 8.638, -2.29], [-4.319, 4.319, -2.29], [-4.319, 10.797, -0.764], [0.0, 2.16, -0.764], [0.0, 6.478, -0.764], [-4.319, 2.16, -0.764], [-4.319, 6.478, -0.764], [-2.16, 6.478, 0.764], [-2.16, 10.797, 0.764], [-6.478, 6.478, 0.764], [2.16, 6.478, 0.764], [-2.16, 2.16, 0.764], [-2.16, 8.638, 2.29], [-6.478, 4.319, 2.29], [2.16, 4.319, 2.29], [2.16, 8.638, 2.29], [-2.16, 4.319, 2.29], [0.0, 4.319, 3.818], [0.0, 8.638, 3.818], [-4.319, 4.319, 3.818], [-4.319, 8.638, 3.818], [4.319, 8.638, 3.818], [0.0, 6.478, 5.344], [-4.319, 2.16, 5.344], [-4.319, 6.478, 5.344], [-4.319, 10.797, 5.344], [0.0, 2.16, 5.344], [-6.521, 6.53, 6.886], [2.166, 6.461, 6.91], [-2.146, 2.15, 6.89], [-2.128, 6.474, 6.821], [-2.179, 10.815, 6.873], [-2.206, 8.617, 8.308], [-2.111, 4.349, 8.365], [-6.557, 4.353, 8.387], [2.082, 8.632, 8.432], [-6.442, 8.644, 8.523], [-4.319, 4.811, 9.787], [-4.257, 7.698, 9.798], [-0.131, 8.848, 9.941], [-0.069, 0.108, 9.95], [-0.019, 4.482, 9.987], [-4.652, 2.59, 11.217], [-0.807, 2.216, 11.466], [0.3, 6.779, 11.679], [-2.793, 8.589, 11.832], [-4.658, 11.586, 12.344], [-6.436, 6.78, 12.444], [-2.597, 5.077, 12.47], [0.066, 4.354, 13.159], [-2.068, 10.776, 13.169], [-2.809, 2.414, 13.18], [-4.955, 8.906, 13.29], [0.225, 0.863, 13.869], [-1.893, 7.258, 13.925], [1.619, 7.337, 13.894], [-4.851, 5.24, 14.037], [-0.26, 9.371, 14.642], [-6.804, 7.267, 14.782], [-2.282, 4.538, 14.812], [-4.427, 11.054, 14.816], [2.15, 9.597, 15.38], [-6.68, 3.687, 15.418], [-4.267, 7.452, 15.436], [-0.182, 5.816, 15.445], [2.393, 5.166, 16.22], [-4.108, 2.965, 16.21], [-0.511, 3.059, 16.213], [-2.657, 9.566, 16.238], [-2.627, 5.976, 17.038], [3.841, 8.155, 17.019], [0.276, 8.037, 16.993], [-6.215, 5.881, 17.003], [-2.221, 11.756, 17.815], [-0.049, 5.262, 17.806], [-2.404, 1.504, 17.787], [-4.552, 7.995, 17.797], [2.029, 6.594, 18.522], [-4.458, 4.417, 18.514], [-2.091, 8.194, 18.522], [0.057, 1.726, 18.532], [-1.874, 3.731, 19.298], [-4.031, 10.212, 19.308], [-0.45, 10.291, 19.308], [1.709, 3.823, 19.316], [-0.415, 6.702, 20.087], [-6.902, 4.553, 20.1], [2.487, 8.793, 20.09], [-3.994, 6.619, 20.092], [-4.314, 3.856, 20.881], [2.148, 6.021, 20.883], [-0.191, 2.265, 20.887], [-2.341, 8.716, 20.877], [-4.402, 11.653, 21.599], [-2.217, 5.168, 21.595], [0.119, 8.918, 21.602], [-6.365, 6.779, 21.595], [0.362, 4.478, 22.424], [-1.811, 10.936, 22.346], [-2.565, 2.401, 22.393], [-4.718, 8.899, 22.368]]}}, {"contact_face": "(100)", "contact_strains_percent": [-0.8, -6.8], "area_angstrom2": 111.9, "formula": "As55In49Si48Zr62", "electron_barrier_eV": -0.51, "hole_barrier_eV": 0.75, "interface_energy_J_per_m2": 0.62, "k_mesh": [4, 2, 1], "largest_force_eV_per_angstrom": 0.088, "relaxation_settled": true, "thickest_mixed_layer_angstrom": 1.8, "contact_atoms": 110, "contact_atoms_over_3.6_angstrom_from_the_semiconductors": 84, "structure_from_the_learned_potential": {"lattice_angstrom": [[8.638, 0.0, 0.0], [0.0, 12.957, 0.0], [-4.091, 1.044, 42.753]], "species": ["Si", "Si", "Si", "Si", "Si", "Si", "Si", "Si", "Si", "Si", "Si", "Si", "Zr", "Zr", "Zr", "Zr", "Zr", "Zr", "Zr", "Zr", "Zr", "Zr", "Zr", "Zr", "As", "As", "As", "As", "As", "As", "In", "As", "Zr", "In", "In", "In", "In", "In", "As", "As", "As", "As", "As", "As", "In", "In", "In", "In", "In", "In", "As", "As", "As", "As", "As", "As", "In", "In", "In", "In", "In", "In", "As", "As", "As", "As", "As", "As", "In", "In", "In", "In", "In", "In", "As", "As", "As", "As", "As", "As", "In", "In", "In", "In", "In", "In", "As", "As", "As", "As", "As", "As", "In", "In", "In", "In", "In", "In", "As", "As", "As", "As", "As", "As", "In", "In", "In", "In", "In", "In", "As", "As", "As", "As", "As", "As", "In", "In", "In", "In", "Zr", "In", "In", "In", "As", "As", "As", "As", "As", "As", "Zr", "Zr", "Zr", "Zr", "Zr", "Zr", "Zr", "Zr", "Zr", "Zr", "Zr", "Zr", "Si", "Si", "Si", "Si", "Si", "Si", "Si", "Si", "Si", "Si", "Si", "Si", "Zr", "Zr", "Zr", "Zr", "Zr", "Zr", "Zr", "Zr", "Zr", "Zr", "Zr", "Zr", "Si", "Si", "Si", "Si", "Si", "Si", "Si", "Si", "Si", "Si", "Si", "Si", "Zr", "Zr", "Zr", "Zr", "Zr", "Zr", "Zr", "Zr", "Zr", "Zr", "Zr", "Zr", "Si", "Si", "Si", "Si", "Si", "Si", "Si", "Si", "Si", "Si", "Si", "Si", "Zr", "Zr", "Zr", "Zr", "Zr", "Zr", "Zr", "Zr", "Zr", "Zr", "Zr", "Zr"], "cartesian_positions_angstrom": [[2.776, 9.833, -17.027], [5.654, 7.679, -17.024], [8.537, 5.519, -17.025], [2.766, 3.372, -17.022], [5.649, 1.19, -17.016], [8.544, 11.996, -17.012], [3.41, 7.595, -16.364], [0.543, 9.769, -16.355], [3.406, 1.133, -16.342], [0.518, 3.303, -16.344], [6.3, 11.917, -16.312], [6.312, 5.451, -16.306], [7.847, 7.66, -15.515], [4.956, 3.349, -15.507], [7.831, 1.175, -15.493], [4.924, 9.807, -15.492], [2.052, 5.507, -15.48], [2.095, 11.956, -15.469], [2.056, 8.737, -14.355], [2.026, 2.344, -14.323], [4.908, 0.153, -14.318], [7.876, 10.913, -14.296], [4.881, 6.618, -14.304], [7.878, 4.423, -14.218], [6.456, 8.732, -13.591], [0.601, 0.148, -13.523], [6.345, 2.266, -13.519], [3.576, 4.401, -13.517], [0.563, 6.641, -13.414], [3.543, 10.911, -13.367], [2.911, 0.886, -11.953], [0.835, 3.069, -11.934], [4.495, 8.934, -11.81], [2.734, 6.481, -11.822], [6.408, 6.121, -11.767], [1.207, 10.534, -11.712], [6.801, 11.203, -11.546], [7.1, 2.288, -10.992], [1.908, 4.509, -10.21], [6.53, 8.626, -10.074], [2.368, 8.581, -10.049], [2.119, 12.483, -9.907], [6.501, 0.084, -9.743], [6.371, 4.441, -9.745], [4.069, 4.174, -8.511], [0.101, 8.706, -8.484], [8.602, 4.492, -8.362], [4.248, 12.815, -8.359], [0.074, 0.086, -8.324], [4.463, 8.541, -8.323], [4.271, 2.076, -6.92], [4.285, 6.334, -6.917], [4.343, 10.703, -6.836], [0.023, 2.274, -6.887], [0.01, 6.615, -6.873], [0.018, 10.821, -6.902], [6.478, 10.797, -5.344], [6.478, 2.16, -5.344], [6.478, 6.478, -5.344], [2.16, 10.797, -5.344], [2.16, 2.16, -5.344], [2.16, 6.478, -5.344], [6.478, 0.0, -3.818], [6.478, 4.319, -3.818], [6.478, 8.638, -3.818], [2.16, 0.0, -3.818], [2.16, 4.319, -3.818], [2.16, 8.638, -3.818], [0.0, 8.638, -2.29], [0.0, 0.0, -2.29], [0.0, 4.319, -2.29], [4.319, 8.638, -2.29], [4.319, 0.0, -2.29], [4.319, 4.319, -2.29], [0.0, 10.797, -0.764], [0.0, 2.16, -0.764], [0.0, 6.478, -0.764], [4.319, 10.797, -0.764], [4.319, 2.16, -0.764], [4.319, 6.478, -0.764], [2.16, 6.478, 0.764], [2.16, 10.797, 0.764], [2.16, 2.16, 0.764], [6.478, 6.478, 0.764], [6.478, 10.797, 0.764], [6.478, 2.16, 0.764], [2.16, 8.638, 2.29], [2.16, 0.0, 2.29], [2.16, 4.319, 2.29], [6.478, 8.638, 2.29], [6.478, 0.0, 2.29], [6.478, 4.319, 2.29], [4.319, 4.319, 3.818], [4.319, 8.638, 3.818], [4.319, 0.0, 3.818], [0.0, 4.319, 3.818], [0.0, 8.638, 3.818], [0.0, 0.0, 3.818], [4.319, 6.478, 5.344], [4.319, 10.797, 5.344], [4.319, 2.16, 5.344], [0.0, 6.478, 5.344], [0.0, 10.797, 5.344], [0.0, 2.16, 5.344], [6.475, 2.084, 6.882], [6.481, 6.494, 6.993], [6.487, 10.881, 6.871], [2.163, 1.95, 6.831], [2.139, 6.303, 6.699], [2.162, 10.903, 6.843], [2.334, 4.238, 8.268], [2.155, 8.517, 8.223], [6.544, -0.004, 8.498], [6.772, 8.772, 8.477], [2.233, -0.04, 8.58], [6.277, 4.223, 8.492], [0.01, 3.982, 9.54], [4.434, 9.009, 9.541], [0.013, 12.477, 10.158], [4.486, 0.501, 10.165], [2.329, 6.228, 10.121], [7.461, 9.179, 11.092], [1.7, 9.315, 10.691], [5.659, 4.014, 11.108], [4.676, 6.744, 11.095], [-0.065, 6.407, 11.093], [2.9, 3.956, 11.25], [8.076, 2.211, 11.744], [5.173, 10.896, 11.791], [2.268, 12.974, 11.993], [6.582, 13.056, 12.684], [0.774, 4.343, 12.76], [3.712, 2.078, 12.776], [0.758, 10.977, 12.788], [3.781, 8.737, 12.76], [6.598, 6.539, 12.842], [3.728, 5.444, 13.61], [0.86, 7.597, 13.61], [6.611, 3.273, 13.85], [6.596, 9.783, 13.891], [0.821, 1.156, 13.905], [3.75, 11.89, 13.919], [2.17, 9.7, 14.73], [7.919, 11.911, 14.782], [2.195, 3.232, 14.78], [5.095, 1.054, 14.794], [5.071, 7.54, 14.803], [7.964, 5.37, 14.807], [1.606, 5.522, 15.278], [4.444, 3.35, 15.332], [7.378, 7.646, 15.343], [7.318, 1.186, 15.429], [4.436, 9.786, 15.423], [1.55, 11.958, 15.418], [5.818, 11.91, 16.436], [5.818, 5.438, 16.388], [2.946, 1.126, 16.414], [0.061, 9.761, 16.393], [2.921, 7.594, 16.367], [0.069, 3.294, 16.414], [0.056, 13.004, 17.448], [0.077, 6.514, 17.407], [5.807, 2.216, 17.427], [2.937, 10.834, 17.442], [5.834, 8.668, 17.424], [2.94, 4.373, 17.398], [7.341, 10.892, 18.452], [7.333, 4.429, 18.442], [4.456, 13.061, 18.456], [1.579, 8.733, 18.433], [4.454, 6.582, 18.427], [1.581, 2.269, 18.448], [7.954, 2.165, 19.043], [7.963, 8.627, 19.038], [5.071, 4.322, 19.034], [2.199, 12.956, 19.047], [5.08, 10.789, 19.045], [2.2, 6.474, 19.032], [6.596, 13.01, 20.055], [6.594, 6.531, 20.046], [3.716, 2.217, 20.054], [0.84, 10.846, 20.054], [3.716, 8.687, 20.048], [0.837, 4.376, 20.047], [0.835, 1.134, 21.086], [0.839, 7.608, 21.079], [6.591, 3.294, 21.083], [3.716, 11.93, 21.087], [6.598, 9.767, 21.085], [3.713, 5.452, 21.079], [7.961, 11.875, 22.096], [7.959, 5.396, 22.092], [5.08, 1.079, 22.098], [2.202, 9.712, 22.096], [5.079, 7.555, 22.091], [2.197, 3.238, 22.097], [7.338, 1.18, 22.699], [7.338, 7.655, 22.691], [4.454, 3.34, 22.694], [1.579, 11.978, 22.697], [4.458, 9.818, 22.692], [1.579, 5.501, 22.693], [5.822, 11.919, 23.7], [5.816, 5.44, 23.694], [2.942, 1.12, 23.708], [0.062, 9.759, 23.698], [2.942, 7.599, 23.707], [0.059, 3.283, 23.706], [0.071, 13.001, 24.743], [0.072, 6.525, 24.734], [5.827, 2.207, 24.735], [2.949, 10.844, 24.737], [5.828, 8.683, 24.726], [2.941, 4.364, 24.732]]}, "structure_relaxed_in_r2scan": {"lattice_angstrom": [[8.638, 0.0, 0.0], [0.0, 12.957, 0.0], [-4.095, 1.043, 42.733]], "species": ["Si", "Si", "Si", "Si", "Si", "Si", "Si", "Si", "Si", "Si", "Si", "Si", "Zr", "Zr", "Zr", "Zr", "Zr", "Zr", "Zr", "Zr", "Zr", "Zr", "Zr", "Zr", "As", "As", "As", "As", "As", "As", "In", "As", "Zr", "In", "In", "In", "In", "In", "As", "As", "As", "As", "As", "As", "In", "In", "In", "In", "In", "In", "As", "As", "As", "As", "As", "As", "In", "In", "In", "In", "In", "In", "As", "As", "As", "As", "As", "As", "In", "In", "In", "In", "In", "In", "As", "As", "As", "As", "As", "As", "In", "In", "In", "In", "In", "In", "As", "As", "As", "As", "As", "As", "In", "In", "In", "In", "In", "In", "As", "As", "As", "As", "As", "As", "In", "In", "In", "In", "In", "In", "As", "As", "As", "As", "As", "As", "In", "In", "In", "In", "Zr", "In", "In", "In", "As", "As", "As", "As", "As", "As", "Zr", "Zr", "Zr", "Zr", "Zr", "Zr", "Zr", "Zr", "Zr", "Zr", "Zr", "Zr", "Si", "Si", "Si", "Si", "Si", "Si", "Si", "Si", "Si", "Si", "Si", "Si", "Zr", "Zr", "Zr", "Zr", "Zr", "Zr", "Zr", "Zr", "Zr", "Zr", "Zr", "Zr", "Si", "Si", "Si", "Si", "Si", "Si", "Si", "Si", "Si", "Si", "Si", "Si", "Zr", "Zr", "Zr", "Zr", "Zr", "Zr", "Zr", "Zr", "Zr", "Zr", "Zr", "Zr", "Si", "Si", "Si", "Si", "Si", "Si", "Si", "Si", "Si", "Si", "Si", "Si", "Zr", "Zr", "Zr", "Zr", "Zr", "Zr", "Zr", "Zr", "Zr", "Zr", "Zr", "Zr"], "cartesian_positions_angstrom": [[2.779, 9.842, -17.042], [5.65, 7.684, -17.049], [8.539, 5.518, -17.048], [2.772, 3.374, -17.045], [5.654, 1.196, -17.032], [8.54, 12.002, -17.036], [3.412, 7.588, -16.365], [0.549, 9.765, -16.344], [3.412, 1.125, -16.341], [0.526, 3.293, -16.344], [6.29, 11.908, -16.32], [6.312, 5.448, -16.317], [7.845, 7.644, -15.551], [4.947, 3.342, -15.519], [7.838, 1.163, -15.503], [4.923, 9.786, -15.482], [2.06, 5.487, -15.492], [2.078, 11.949, -15.479], [2.041, 8.701, -14.335], [2.022, 2.332, -14.331], [4.892, 0.125, -14.305], [7.838, 10.922, -14.323], [4.884, 6.6, -14.302], [7.872, 4.421, -14.228], [6.484, 8.703, -13.589], [0.593, 0.129, -13.487], [6.333, 2.228, -13.512], [3.571, 4.361, -13.495], [0.527, 6.629, -13.413], [3.562, 10.892, -13.356], [2.9, 0.943, -11.916], [0.829, 3.077, -11.906], [4.543, 8.902, -11.841], [2.778, 6.486, -11.907], [6.38, 6.063, -11.8], [1.188, 10.606, -11.751], [6.721, 11.319, -11.621], [7.085, 2.3, -10.995], [1.902, 4.558, -10.207], [6.529, 8.7, -10.041], [2.403, 8.645, -10.064], [2.111, 12.484, -9.88], [6.514, 0.104, -9.698], [6.358, 4.447, -9.717], [4.051, 4.182, -8.514], [0.116, 8.675, -8.528], [8.601, 4.494, -8.368], [4.248, 12.826, -8.363], [0.082, 0.073, -8.303], [4.464, 8.569, -8.345], [4.272, 2.087, -6.896], [4.285, 6.359, -6.906], [4.337, 10.714, -6.82], [0.023, 2.277, -6.867], [0.012, 6.613, -6.856], [0.021, 10.791, -6.887], [6.478, 10.797, -5.344], [6.478, 2.16, -5.344], [6.478, 6.478, -5.344], [2.16, 10.797, -5.344], [2.16, 2.16, -5.344], [2.16, 6.478, -5.344], [6.478, 0.0, -3.818], [6.478, 4.319, -3.818], [6.478, 8.638, -3.818], [2.16, 0.0, -3.818], [2.16, 4.319, -3.818], [2.16, 8.638, -3.818], [0.0, 8.638, -2.29], [0.0, 0.0, -2.29], [0.0, 4.319, -2.29], [4.319, 8.638, -2.29], [4.319, 0.0, -2.29], [4.319, 4.319, -2.29], [0.0, 10.797, -0.764], [0.0, 2.16, -0.764], [0.0, 6.478, -0.764], [4.319, 10.797, -0.764], [4.319, 2.16, -0.764], [4.319, 6.478, -0.764], [2.16, 6.478, 0.764], [2.16, 10.797, 0.764], [2.16, 2.16, 0.764], [6.478, 6.478, 0.764], [6.478, 10.797, 0.764], [6.478, 2.16, 0.764], [2.16, 8.638, 2.29], [2.16, 0.0, 2.29], [2.16, 4.319, 2.29], [6.478, 8.638, 2.29], [6.478, 0.0, 2.29], [6.478, 4.319, 2.29], [4.319, 4.319, 3.818], [4.319, 8.638, 3.818], [4.319, 0.0, 3.818], [0.0, 4.319, 3.818], [0.0, 8.638, 3.818], [0.0, 0.0, 3.818], [4.319, 6.478, 5.344], [4.319, 10.797, 5.344], [4.319, 2.16, 5.344], [0.0, 6.478, 5.344], [0.0, 10.797, 5.344], [0.0, 2.16, 5.344], [6.48, 2.076, 6.894], [6.479, 6.487, 7.029], [6.485, 10.866, 6.883], [2.159, 1.968, 6.854], [2.135, 6.326, 6.716], [2.16, 10.896, 6.875], [2.396, 4.269, 8.229], [2.106, 8.533, 8.226], [6.538, -0.013, 8.471], [6.772, 8.757, 8.499], [2.22, -0.031, 8.582], [6.299, 4.205, 8.511], [0.071, 4.017, 9.529], [4.395, 8.996, 9.547], [-0.012, 12.47, 10.188], [4.487, 0.501, 10.188], [2.337, 6.181, 10.242], [7.431, 9.158, 11.174], [1.667, 9.282, 10.73], [5.708, 3.966, 11.171], [4.728, 6.724, 11.09], [-0.1, 6.408, 11.113], [2.915, 3.951, 11.323], [8.089, 2.207, 11.734], [5.164, 10.901, 11.804], [2.274, 12.969, 12.006], [6.597, 13.056, 12.707], [0.772, 4.336, 12.8], [3.714, 2.068, 12.815], [0.728, 10.995, 12.811], [3.8, 8.706, 12.749], [6.586, 6.51, 12.891], [3.751, 5.428, 13.653], [0.837, 7.592, 13.59], [6.635, 3.255, 13.898], [6.592, 9.809, 13.937], [0.835, 1.144, 13.947], [3.735, 11.895, 13.946], [2.172, 9.707, 14.713], [7.932, 11.921, 14.812], [2.208, 3.226, 14.799], [5.115, 1.052, 14.812], [5.087, 7.562, 14.819], [7.981, 5.375, 14.832], [1.623, 5.54, 15.296], [4.458, 3.359, 15.37], [7.389, 7.664, 15.366], [7.336, 1.195, 15.474], [4.425, 9.797, 15.442], [1.556, 11.962, 15.459], [5.822, 11.914, 16.44], [5.832, 5.447, 16.398], [2.951, 1.13, 16.42], [0.065, 9.777, 16.407], [2.926, 7.606, 16.37], [0.086, 3.304, 16.415], [0.069, 13.012, 17.48], [0.082, 6.521, 17.427], [5.821, 2.224, 17.45], [2.951, 10.841, 17.466], [5.84, 8.681, 17.435], [2.948, 4.383, 17.422], [7.341, 10.904, 18.453], [7.34, 4.436, 18.442], [4.461, 13.068, 18.455], [1.578, 8.742, 18.428], [4.456, 6.593, 18.423], [1.587, 2.276, 18.45], [7.96, 2.156, 19.056], [7.966, 8.619, 19.044], [5.078, 4.314, 19.044], [2.206, 12.946, 19.06], [5.086, 10.777, 19.057], [2.206, 6.466, 19.04], [6.594, 13.006, 20.048], [6.593, 6.529, 20.034], [3.716, 2.211, 20.049], [0.836, 10.842, 20.046], [3.711, 8.682, 20.033], [0.839, 4.373, 20.038], [0.833, 1.13, 21.088], [0.837, 7.603, 21.08], [6.589, 3.291, 21.084], [3.716, 11.925, 21.088], [6.596, 9.766, 21.083], [3.71, 5.447, 21.075], [7.963, 11.866, 22.074], [7.962, 5.387, 22.069], [5.083, 1.067, 22.076], [2.206, 9.702, 22.072], [5.082, 7.545, 22.063], [2.2, 3.226, 22.072], [7.338, 1.189, 22.694], [7.337, 7.662, 22.681], [4.455, 3.346, 22.689], [1.578, 11.983, 22.693], [4.46, 9.825, 22.688], [1.582, 5.507, 22.687], [5.828, 11.929, 23.667], [5.824, 5.451, 23.658], [2.945, 1.132, 23.663], [0.066, 9.768, 23.659], [2.946, 7.609, 23.661], [0.067, 3.292, 23.67], [0.066, 13.0, 24.734], [0.069, 6.522, 24.716], [5.824, 2.204, 24.727], [2.945, 10.845, 24.735], [5.827, 8.681, 24.715], [2.942, 4.364, 24.725]]}}, {"contact_face": "(100)", "contact_strains_percent": [-1.1, -6.5], "area_angstrom2": 111.9, "formula": "As56In48Si48Zr62", "electron_barrier_eV": -0.46, "hole_barrier_eV": 0.71, "interface_energy_J_per_m2": 0.63, "k_mesh": [4, 2, 1], "largest_force_eV_per_angstrom": 0.05, "relaxation_settled": true, "thickest_mixed_layer_angstrom": 0.9, "contact_atoms": 110, "contact_atoms_over_3.6_angstrom_from_the_semiconductors": 84, "structure_from_the_learned_potential": {"lattice_angstrom": [[4.319, 4.319, 0.0], [-12.957, 12.957, 0.0], [-3.252, 1.102, 43.146]], "species": ["Si", "Si", "Si", "Si", "Si", "Si", "Si", "Si", "Si", "Si", "Si", "Si", "Zr", "Zr", "Zr", "Zr", "Zr", "Zr", "Zr", "Zr", "Zr", "Zr", "Zr", "Zr", "As", "As", "As", "As", "As", "As", "As", "Zr", "In", "In", "In", "In", "In", "In", "As", "As", "As", "As", "As", "As", "In", "In", "In", "In", "In", "In", "As", "As", "As", "As", "As", "As", "In", "In", "In", "In", "In", "In", "As", "As", "As", "As", "As", "As", "In", "In", "In", "In", "In", "In", "As", "As", "As", "As", "As", "As", "In", "In", "In", "In", "In", "In", "As", "As", "As", "As", "As", "As", "In", "In", "In", "In", "In", "In", "As", "As", "As", "As", "As", "As", "In", "In", "In", "In", "In", "In", "As", "As", "As", "As", "As", "As", "In", "In", "In", "In", "In", "In", "As", "Zr", "As", "As", "As", "As", "As", "As", "Zr", "Zr", "Zr", "Zr", "Zr", "Zr", "Zr", "Zr", "Zr", "Zr", "Zr", "Zr", "Si", "Si", "Si", "Si", "Si", "Si", "Si", "Si", "Si", "Si", "Si", "Si", "Zr", "Zr", "Zr", "Zr", "Zr", "Zr", "Zr", "Zr", "Zr", "Zr", "Zr", "Zr", "Si", "Si", "Si", "Si", "Si", "Si", "Si", "Si", "Si", "Si", "Si", "Si", "Zr", "Zr", "Zr", "Zr", "Zr", "Zr", "Zr", "Zr", "Zr", "Zr", "Zr", "Zr", "Si", "Si", "Si", "Si", "Si", "Si", "Si", "Si", "Si", "Si", "Si", "Si", "Zr", "Zr", "Zr", "Zr", "Zr", "Zr", "Zr", "Zr", "Zr", "Zr", "Zr", "Zr"], "cartesian_positions_angstrom": [[-1.199, 3.6, -17.15], [2.411, 2.858, -17.114], [-7.68, 10.019, -17.032], [-7.029, 15.117, -17.064], [-0.462, 8.654, -16.995], [-4.056, 9.325, -16.955], [0.372, 1.813, -16.579], [1.1, 6.907, -16.515], [-9.036, 14.076, -16.513], [-5.423, 13.356, -16.42], [-2.449, 7.586, -16.366], [-6.083, 8.298, -16.31], [0.829, 4.441, -15.688], [-9.31, 11.631, -15.618], [-5.703, 10.908, -15.46], [-2.718, 5.148, -15.462], [-2.07, 10.19, -15.343], [-8.701, 16.692, -15.337], [-1.337, 2.344, -14.61], [-7.305, 13.835, -14.491], [-10.855, 14.433, -14.511], [-7.962, 8.776, -14.432], [-4.153, 8.0, -14.377], [-0.537, 7.288, -14.386], [-7.583, 11.32, -13.499], [-0.747, 4.735, -13.502], [-10.898, 11.972, -13.505], [-4.509, 5.501, -13.347], [-4.062, 10.548, -13.251], [-9.011, 15.274, -12.789], [-0.028, 1.184, -12.705], [1.897, 4.29, -12.687], [-9.744, 9.804, -12.125], [-2.8, 3.153, -12.009], [-2.129, 6.828, -11.793], [-6.321, 6.456, -11.511], [-6.116, 10.79, -11.288], [-10.962, 14.706, -10.872], [-2.26, 4.717, -10.01], [-6.432, 8.578, -9.967], [2.05, 4.297, -9.983], [-6.401, 13.009, -9.908], [-2.188, 8.716, -9.914], [-10.75, 12.379, -9.902], [-8.626, 17.209, -8.449], [-0.104, 4.334, -8.445], [-4.339, 4.385, -8.406], [-8.693, 12.944, -8.378], [-8.611, 8.628, -8.35], [-4.302, 8.652, -8.352], [-8.601, 10.783, -6.862], [-8.646, 15.095, -6.868], [-4.322, 6.502, -6.852], [-4.315, 10.798, -6.855], [-0.026, 2.145, -6.94], [-0.002, 6.504, -6.922], [-2.16, 10.797, -5.344], [-6.478, 10.797, -5.344], [2.16, 6.478, -5.344], [-2.16, 6.478, -5.344], [-10.797, 10.797, -5.344], [2.16, 2.16, -5.344], [-6.478, 8.638, -3.818], [-6.478, 12.957, -3.818], [-2.16, 4.319, -3.818], [-2.16, 8.638, -3.818], [-10.797, 12.957, -3.818], [2.16, 4.319, -3.818], [0.0, 8.638, -2.29], [-4.319, 8.638, -2.29], [-8.638, 17.276, -2.29], [0.0, 4.319, -2.29], [-4.319, 12.957, -2.29], [-8.638, 12.957, -2.29], [-4.319, 6.478, -0.764], [-4.319, 10.797, -0.764], [0.0, 2.16, -0.764], [0.0, 6.478, -0.764], [-8.638, 10.797, -0.764], [-8.638, 15.116, -0.764], [2.16, 6.478, 0.764], [-2.16, 6.478, 0.764], [-10.797, 10.797, 0.764], [2.16, 2.16, 0.764], [-2.16, 10.797, 0.764], [-6.478, 10.797, 0.764], [-2.16, 4.319, 2.29], [-2.16, 8.638, 2.29], [-10.797, 12.957, 2.29], [2.16, 4.319, 2.29], [-6.478, 8.638, 2.29], [-6.478, 12.957, 2.29], [-8.638, 17.276, 3.818], [0.0, 4.319, 3.818], [-4.319, 12.957, 3.818], [-8.638, 12.957, 3.818], [0.0, 8.638, 3.818], [-4.319, 8.638, 3.818], [0.0, 2.16, 5.344], [0.0, 6.478, 5.344], [-8.638, 10.797, 5.344], [-8.638, 15.116, 5.344], [-4.319, 6.478, 5.344], [-4.319, 10.797, 5.344], [-10.82, 10.933, 6.864], [2.152, 2.208, 6.92], [-2.152, 10.844, 6.822], [-6.498, 10.842, 6.822], [2.172, 6.441, 6.905], [-2.134, 6.32, 6.821], [-1.809, 8.591, 8.175], [-6.829, 12.999, 8.316], [-10.927, 13.002, 8.504], [-2.086, 4.282, 8.5], [-6.546, 8.693, 8.437], [2.04, 4.345, 8.526], [-4.034, 8.57, 9.357], [-4.747, 12.689, 9.716], [4.179, 4.313, 10.114], [-8.851, 12.595, 10.107], [-4.236, 4.338, 10.099], [-0.062, 4.57, 10.263], [-4.033, 10.471, 11.173], [-6.562, 8.719, 11.33], [-4.468, 6.831, 11.343], [0.77, 2.316, 12.13], [-1.828, 8.001, 12.152], [-8.515, 14.607, 12.146], [-9.14, 9.554, 12.186], [-2.884, 3.028, 12.176], [1.073, 4.827, 13.08], [-2.539, 5.565, 13.07], [-12.555, 12.775, 13.086], [-8.83, 12.066, 13.101], [-1.917, 10.478, 13.195], [-5.365, 11.365, 13.246], [-4.046, 8.389, 13.905], [-10.361, 14.904, 14.118], [-6.707, 14.19, 14.142], [-1.031, 2.662, 14.148], [-7.469, 9.144, 14.288], [-0.288, 7.685, 14.273], [-10.76, 12.312, 15.056], [2.884, 4.381, 15.062], [-0.74, 5.104, 15.089], [-4.346, 5.817, 15.133], [-7.201, 11.607, 15.186], [-3.638, 10.804, 15.202], [-2.356, 6.865, 15.694], [-8.753, 13.349, 15.717], [0.594, 1.08, 15.699], [-5.898, 7.545, 15.736], [1.311, 6.095, 15.733], [-5.171, 12.617, 15.793], [-8.432, 15.793, 16.746], [-9.172, 10.761, 16.794], [0.913, 3.534, 16.739], [-1.998, 9.286, 16.775], [-2.699, 4.264, 16.757], [-5.592, 10.012, 16.808], [-10.6, 13.616, 17.742], [-7.017, 12.904, 17.787], [-1.244, 1.373, 17.744], [-4.152, 7.137, 17.769], [-0.554, 6.419, 17.735], [-7.735, 7.854, 17.794], [-10.931, 11.182, 18.808], [-7.34, 10.461, 18.83], [2.754, 3.251, 18.779], [-4.467, 4.693, 18.792], [-0.854, 3.97, 18.774], [-3.747, 9.73, 18.819], [0.732, 2.21, 19.355], [-8.632, 14.454, 19.378], [-2.881, 2.93, 19.348], [-5.768, 8.697, 19.403], [-2.168, 7.973, 19.374], [-9.358, 9.419, 19.399], [-12.544, 12.723, 20.406], [-8.953, 12.01, 20.434], [1.129, 4.8, 20.383], [-6.088, 6.248, 20.422], [-2.483, 5.523, 20.39], [-5.362, 11.292, 20.439], [-10.386, 14.872, 21.404], [-6.792, 14.162, 21.431], [-1.031, 2.639, 21.38], [-3.926, 8.418, 21.42], [-0.318, 7.69, 21.39], [-7.522, 9.137, 21.44], [-10.788, 12.278, 22.472], [-7.193, 11.572, 22.491], [2.889, 4.362, 22.421], [-4.326, 5.826, 22.432], [-0.717, 5.096, 22.4], [-3.61, 10.868, 22.471], [0.589, 1.08, 23.007], [-8.766, 13.324, 23.057], [1.304, 6.122, 22.977], [-5.908, 7.591, 23.04], [-2.302, 6.861, 22.991], [-5.174, 12.618, 23.073], [-8.461, 15.77, 24.081], [-9.155, 10.727, 24.123], [0.897, 3.533, 24.008], [-1.992, 9.314, 24.042], [-2.688, 4.258, 23.999], [-5.569, 10.023, 24.118], [-10.62, 13.608, 25.069], [-6.999, 12.883, 25.126], [-1.27, 1.364, 25.006], [-4.134, 7.17, 25.037], [-0.541, 6.425, 24.988], [-7.72, 7.875, 25.123]]}, "structure_relaxed_in_r2scan": {"lattice_angstrom": [[4.319, 4.319, 0.0], [-12.957, 12.957, 0.0], [-3.243, 1.054, 43.112]], "species": ["Si", "Si", "Si", "Si", "Si", "Si", "Si", "Si", "Si", "Si", "Si", "Si", "Zr", "Zr", "Zr", "Zr", "Zr", "Zr", "Zr", "Zr", "Zr", "Zr", "Zr", "Zr", "As", "As", "As", "As", "As", "As", "As", "Zr", "In", "In", "In", "In", "In", "In", "As", "As", "As", "As", "As", "As", "In", "In", "In", "In", "In", "In", "As", "As", "As", "As", "As", "As", "In", "In", "In", "In", "In", "In", "As", "As", "As", "As", "As", "As", "In", "In", "In", "In", "In", "In", "As", "As", "As", "As", "As", "As", "In", "In", "In", "In", "In", "In", "As", "As", "As", "As", "As", "As", "In", "In", "In", "In", "In", "In", "As", "As", "As", "As", "As", "As", "In", "In", "In", "In", "In", "In", "As", "As", "As", "As", "As", "As", "In", "In", "In", "In", "In", "In", "As", "Zr", "As", "As", "As", "As", "As", "As", "Zr", "Zr", "Zr", "Zr", "Zr", "Zr", "Zr", "Zr", "Zr", "Zr", "Zr", "Zr", "Si", "Si", "Si", "Si", "Si", "Si", "Si", "Si", "Si", "Si", "Si", "Si", "Zr", "Zr", "Zr", "Zr", "Zr", "Zr", "Zr", "Zr", "Zr", "Zr", "Zr", "Zr", "Si", "Si", "Si", "Si", "Si", "Si", "Si", "Si", "Si", "Si", "Si", "Si", "Zr", "Zr", "Zr", "Zr", "Zr", "Zr", "Zr", "Zr", "Zr", "Zr", "Zr", "Zr", "Si", "Si", "Si", "Si", "Si", "Si", "Si", "Si", "Si", "Si", "Si", "Si", "Zr", "Zr", "Zr", "Zr", "Zr", "Zr", "Zr", "Zr", "Zr", "Zr", "Zr", "Zr"], "cartesian_positions_angstrom": [[-1.212, 3.644, -17.176], [2.401, 2.915, -17.156], [-7.682, 10.07, -17.062], [-7.023, 15.179, -17.093], [-0.48, 8.701, -17.03], [-4.082, 9.366, -16.982], [0.368, 1.866, -16.607], [1.08, 6.97, -16.506], [-9.033, 14.135, -16.517], [-5.427, 13.421, -16.428], [-2.458, 7.635, -16.355], [-6.098, 8.351, -16.256], [0.817, 4.471, -15.717], [-9.285, 11.694, -15.659], [-5.697, 10.972, -15.508], [-2.732, 5.177, -15.495], [-2.074, 10.215, -15.406], [-8.701, 16.741, -15.403], [-1.368, 2.34, -14.653], [-7.295, 13.902, -14.505], [-10.882, 14.504, -14.533], [-8.015, 8.822, -14.406], [-4.14, 8.049, -14.356], [-0.559, 7.305, -14.351], [-7.582, 11.353, -13.516], [-0.734, 4.72, -13.513], [-10.9, 12.035, -13.602], [-4.532, 5.55, -13.359], [-4.034, 10.59, -13.242], [-9.047, 15.281, -12.818], [-0.058, 1.163, -12.736], [1.891, 4.301, -12.718], [-9.877, 9.941, -12.025], [-2.809, 3.122, -12.041], [-2.104, 6.875, -11.793], [-6.307, 6.41, -11.473], [-6.089, 10.802, -11.359], [-10.948, 14.683, -10.937], [-2.243, 4.702, -10.032], [-6.419, 8.592, -9.985], [2.059, 4.261, -9.988], [-6.414, 12.942, -9.851], [-2.186, 8.704, -9.84], [-10.725, 12.353, -9.931], [-8.626, 17.163, -8.469], [-0.104, 4.302, -8.465], [-4.297, 4.364, -8.407], [-8.69, 12.892, -8.365], [-8.591, 8.604, -8.366], [-4.324, 8.64, -8.346], [-8.607, 10.751, -6.841], [-8.647, 15.065, -6.864], [-4.322, 6.485, -6.84], [-4.313, 10.789, -6.841], [-0.022, 2.11, -6.938], [-0.001, 6.475, -6.91], [-2.16, 10.797, -5.344], [-6.478, 10.797, -5.344], [2.16, 6.478, -5.344], [-2.16, 6.478, -5.344], [-10.797, 10.797, -5.344], [2.16, 2.16, -5.344], [-6.478, 8.638, -3.818], [-6.478, 12.957, -3.818], [-2.16, 4.319, -3.818], [-2.16, 8.638, -3.818], [-10.797, 12.957, -3.818], [2.16, 4.319, -3.818], [0.0, 8.638, -2.29], [-4.319, 8.638, -2.29], [-8.638, 17.276, -2.29], [0.0, 4.319, -2.29], [-4.319, 12.957, -2.29], [-8.638, 12.957, -2.29], [-4.319, 6.478, -0.764], [-4.319, 10.797, -0.764], [0.0, 2.16, -0.764], [0.0, 6.478, -0.764], [-8.638, 10.797, -0.764], [-8.638, 15.116, -0.764], [2.16, 6.478, 0.764], [-2.16, 6.478, 0.764], [-10.797, 10.797, 0.764], [2.16, 2.16, 0.764], [-2.16, 10.797, 0.764], [-6.478, 10.797, 0.764], [-2.16, 4.319, 2.29], [-2.16, 8.638, 2.29], [-10.797, 12.957, 2.29], [2.16, 4.319, 2.29], [-6.478, 8.638, 2.29], [-6.478, 12.957, 2.29], [-8.638, 17.276, 3.818], [0.0, 4.319, 3.818], [-4.319, 12.957, 3.818], [-8.638, 12.957, 3.818], [0.0, 8.638, 3.818], [-4.319, 8.638, 3.818], [0.0, 2.16, 5.344], [0.0, 6.478, 5.344], [-8.638, 10.797, 5.344], [-8.638, 15.116, 5.344], [-4.319, 6.478, 5.344], [-4.319, 10.797, 5.344], [-10.818, 10.96, 6.88], [2.15, 2.193, 6.947], [-2.15, 10.84, 6.853], [-6.495, 10.853, 6.845], [2.17, 6.41, 6.913], [-2.131, 6.308, 6.828], [-1.774, 8.577, 8.183], [-6.843, 13.024, 8.302], [-10.907, 13.004, 8.536], [-2.08, 4.264, 8.484], [-6.526, 8.7, 8.449], [2.029, 4.331, 8.532], [-4.016, 8.602, 9.344], [-4.784, 12.683, 9.752], [4.154, 4.262, 10.153], [-8.791, 12.526, 10.144], [-4.19, 4.344, 10.138], [-0.101, 4.575, 10.313], [-4.028, 10.51, 11.136], [-6.53, 8.73, 11.329], [-4.424, 6.877, 11.382], [0.804, 2.314, 12.145], [-1.85, 7.995, 12.187], [-8.522, 14.556, 12.165], [-9.168, 9.492, 12.191], [-2.896, 3.03, 12.208], [1.064, 4.837, 13.087], [-2.541, 5.549, 13.124], [-12.587, 12.752, 13.073], [-8.876, 12.033, 13.125], [-1.895, 10.479, 13.172], [-5.345, 11.303, 13.262], [-3.98, 8.375, 14.088], [-10.36, 14.896, 14.171], [-6.733, 14.166, 14.198], [-1.004, 2.658, 14.198], [-7.472, 9.136, 14.292], [-0.282, 7.69, 14.326], [-10.782, 12.305, 15.057], [2.88, 4.383, 15.075], [-0.732, 5.108, 15.107], [-4.345, 5.819, 15.154], [-7.197, 11.604, 15.186], [-3.615, 10.813, 15.212], [-2.342, 6.858, 15.756], [-8.772, 13.339, 15.764], [0.589, 1.081, 15.745], [-5.904, 7.556, 15.782], [1.315, 6.105, 15.772], [-5.168, 12.612, 15.818], [-8.441, 15.786, 16.74], [-9.181, 10.757, 16.773], [0.909, 3.537, 16.734], [-1.995, 9.284, 16.772], [-2.7, 4.261, 16.749], [-5.596, 10.017, 16.789], [-10.605, 13.625, 17.79], [-7.012, 12.904, 17.82], [-1.244, 1.38, 17.784], [-4.147, 7.14, 17.816], [-0.545, 6.425, 17.787], [-7.735, 7.858, 17.845], [-10.93, 11.182, 18.796], [-7.343, 10.458, 18.815], [2.753, 3.253, 18.774], [-4.468, 4.694, 18.784], [-0.856, 3.972, 18.771], [-3.749, 9.731, 18.805], [0.741, 2.208, 19.375], [-8.621, 14.447, 19.392], [-2.87, 2.927, 19.369], [-5.759, 8.692, 19.416], [-2.159, 7.97, 19.393], [-9.351, 9.41, 19.414], [-12.537, 12.722, 20.372], [-8.948, 12.008, 20.402], [1.132, 4.802, 20.351], [-6.087, 6.248, 20.388], [-2.483, 5.524, 20.358], [-5.357, 11.288, 20.406], [-10.378, 14.872, 21.418], [-6.788, 14.162, 21.443], [-1.026, 2.639, 21.397], [-3.925, 8.418, 21.431], [-0.315, 7.689, 21.398], [-7.52, 9.134, 21.451], [-10.773, 12.276, 22.434], [-7.18, 11.571, 22.453], [2.899, 4.36, 22.38], [-4.325, 5.821, 22.396], [-0.711, 5.092, 22.361], [-3.603, 10.863, 22.438], [0.591, 1.082, 22.989], [-8.761, 13.323, 23.046], [1.3, 6.122, 22.966], [-5.911, 7.593, 23.034], [-2.312, 6.863, 22.975], [-5.174, 12.622, 23.069], [-8.457, 15.78, 24.004], [-9.154, 10.738, 24.054], [0.901, 3.536, 23.94], [-1.992, 9.308, 23.987], [-2.691, 4.259, 23.924], [-5.575, 10.03, 24.057], [-10.616, 13.61, 25.052], [-6.996, 12.881, 25.127], [-1.262, 1.368, 24.988], [-4.144, 7.166, 25.036], [-0.56, 6.433, 24.964], [-7.729, 7.877, 25.127]]}}, {"contact_face": "(010)", "contact_strains_percent": [3.9, -3.6], "area_angstrom2": 111.9, "formula": "As54In48Si42Zr49", "electron_barrier_eV": -0.19, "hole_barrier_eV": 0.44, "interface_energy_J_per_m2": 0.7, "k_mesh": [4, 2, 1], "largest_force_eV_per_angstrom": 0.082, "relaxation_settled": true, "thickest_mixed_layer_angstrom": 1.7, "contact_atoms": 91, "contact_atoms_over_3.6_angstrom_from_the_semiconductors": 57, "structure_from_the_learned_potential": {"lattice_angstrom": [[8.638, 0.0, 0.0], [0.0, 12.957, 0.0], [-1.045, -2.774, 40.43]], "species": ["Zr", "Zr", "Si", "Si", "Zr", "Si", "Zr", "Si", "Si", "Zr", "Si", "Zr", "Zr", "Si", "Zr", "Zr", "Si", "Zr", "Si", "Zr", "Zr", "As", "Si", "Si", "As", "As", "As", "Zr", "As", "As", "In", "In", "In", "In", "In", "In", "As", "As", "As", "As", "As", "As", "In", "In", "In", "In", "In", "In", "As", "As", "As", "As", "As", "As", "In", "In", "In", "In", "In", "In", "As", "As", "As", "As", "As", "As", "In", "In", "In", "In", "In", "In", "As", "As", "As", "As", "As", "As", "In", "In", "In", "In", "In", "In", "As", "As", "As", "As", "As", "As", "In", "In", "In", "In", "In", "In", "As", "As", "As", "As", "As", "As", "In", "In", "In", "In", "In", "In", "As", "As", "As", "As", "As", "As", "In", "In", "In", "In", "In", "In", "As", "As", "As", "As", "As", "As", "Si", "Zr", "Zr", "Zr", "Zr", "Zr", "Zr", "Zr", "Zr", "Si", "Zr", "Si", "Si", "Si", "Zr", "Zr", "Si", "Zr", "Si", "Zr", "Zr", "Zr", "Si", "Si", "Si", "Si", "Si", "Si", "Zr", "Zr", "Zr", "Zr", "Zr", "Zr", "Si", "Si", "Si", "Si", "Si", "Si", "Zr", "Zr", "Zr", "Zr", "Zr", "Zr", "Si", "Si", "Si", "Si", "Si", "Si", "Zr", "Zr", "Zr", "Zr", "Zr", "Zr", "Si", "Si", "Si", "Si", "Si", "Si", "Zr", "Zr", "Zr"], "cartesian_positions_angstrom": [[2.149, 8.237, -16.784], [-0.026, 4.936, -16.753], [2.784, 5.398, -16.76], [3.478, 10.903, -16.734], [5.768, 9.284, -16.728], [6.355, 6.6, -16.737], [5.011, 3.922, -16.689], [8.595, 9.76, -16.704], [0.572, 2.277, -16.653], [7.953, 12.571, -16.6], [5.695, 1.102, -16.597], [2.887, 0.667, -16.595], [4.331, 6.728, -14.989], [1.528, 6.269, -14.94], [7.968, 7.799, -14.892], [5.046, 12.009, -14.83], [6.746, 5.087, -14.81], [2.187, 3.459, -14.798], [7.35, 10.568, -14.779], [1.543, 10.951, -14.786], [7.239, 2.438, -14.747], [3.788, 9.391, -14.762], [0.905, 0.783, -14.667], [4.491, 1.992, -14.669], [2.949, 12.854, -13.44], [6.221, 6.703, -13.151], [2.76, 5.554, -13.079], [5.045, 4.105, -12.944], [8.581, 9.672, -12.924], [0.49, 2.374, -12.876], [6.097, 10.799, -11.91], [6.476, 1.857, -11.647], [2.255, 10.797, -11.589], [2.899, 2.227, -11.517], [1.473, 6.395, -10.922], [7.314, 6.489, -10.799], [6.323, 4.14, -10.06], [6.601, 12.76, -10.048], [2.292, 0.026, -10.01], [6.412, 8.816, -9.971], [2.197, 8.723, -9.921], [2.12, 4.155, -9.733], [0.107, 0.018, -8.485], [4.434, 12.903, -8.453], [8.6, 8.802, -8.418], [8.527, 4.226, -8.349], [4.347, 8.637, -8.368], [4.296, 4.28, -8.312], [4.34, 2.082, -6.871], [4.328, 6.473, -6.863], [4.33, 10.796, -6.862], [-0.021, 2.093, -6.852], [-0.029, 6.52, -6.952], [0.011, 10.888, -6.856], [6.478, 10.797, -5.344], [6.478, 2.16, -5.344], [6.478, 6.478, -5.344], [2.16, 10.797, -5.344], [2.16, 2.16, -5.344], [2.16, 6.478, -5.344], [6.478, 0.0, -3.818], [6.478, 4.319, -3.818], [6.478, 8.638, -3.818], [2.16, 0.0, -3.818], [2.16, 4.319, -3.818], [2.16, 8.638, -3.818], [0.0, 8.638, -2.29], [0.0, 0.0, -2.29], [0.0, 4.319, -2.29], [4.319, 8.638, -2.29], [4.319, 0.0, -2.29], [4.319, 4.319, -2.29], [0.0, 10.797, -0.764], [0.0, 2.16, -0.764], [0.0, 6.478, -0.764], [4.319, 10.797, -0.764], [4.319, 2.16, -0.764], [4.319, 6.478, -0.764], [2.16, 6.478, 0.764], [2.16, 10.797, 0.764], [2.16, 2.16, 0.764], [6.478, 6.478, 0.764], [6.478, 10.797, 0.764], [6.478, 2.16, 0.764], [2.16, 8.638, 2.29], [2.16, 0.0, 2.29], [2.16, 4.319, 2.29], [6.478, 8.638, 2.29], [6.478, 0.0, 2.29], [6.478, 4.319, 2.29], [4.319, 4.319, 3.818], [4.319, 8.638, 3.818], [4.319, 0.0, 3.818], [0.0, 4.319, 3.818], [0.0, 8.638, 3.818], [0.0, 0.0, 3.818], [4.319, 6.478, 5.344], [4.319, 10.797, 5.344], [4.319, 2.16, 5.344], [0.0, 6.478, 5.344], [0.0, 10.797, 5.344], [0.0, 2.16, 5.344], [6.456, 2.15, 6.816], [6.48, 6.48, 6.834], [6.496, 10.753, 6.881], [2.17, 2.17, 6.865], [2.172, 6.477, 6.876], [2.145, 10.802, 6.922], [6.332, 0.003, 8.332], [6.331, 4.314, 8.354], [1.997, 0.053, 8.444], [6.751, 8.571, 8.449], [2.391, 8.617, 8.49], [2.049, 4.31, 8.485], [4.203, 0.603, 9.797], [8.397, 0.729, 9.824], [0.31, 7.606, 9.865], [4.23, 4.981, 9.879], [4.616, 8.091, 9.935], [8.402, 4.136, 9.99], [8.481, 10.841, 10.706], [5.316, 3.804, 12.314], [4.546, 11.357, 12.318], [2.398, 8.079, 12.375], [7.44, 7.061, 12.393], [1.784, 2.73, 12.411], [8.156, 12.472, 12.437], [1.073, 5.514, 12.465], [7.642, 2.271, 12.47], [4.684, 6.533, 12.522], [6.8, 9.802, 12.525], [1.799, 10.79, 12.545], [4.0, 1.23, 12.666], [1.172, 0.673, 14.346], [6.199, 12.596, 14.352], [8.466, 10.934, 14.362], [6.934, 5.016, 14.356], [0.511, 3.528, 14.366], [2.703, 6.617, 14.368], [3.364, 12.142, 14.385], [3.368, 3.98, 14.376], [4.024, 9.32, 14.393], [5.676, 2.319, 14.407], [0.418, 8.258, 14.402], [6.212, 7.824, 14.413], [4.68, 6.516, 16.245], [7.598, 2.201, 16.241], [1.81, 10.832, 16.243], [5.321, 3.841, 16.243], [8.175, 12.468, 16.226], [2.412, 8.15, 16.247], [1.786, 2.655, 16.234], [4.647, 11.294, 16.244], [7.516, 6.97, 16.254], [1.098, 5.46, 16.236], [3.997, 1.142, 16.246], [6.852, 9.778, 16.254], [6.938, 5.004, 18.117], [1.167, 0.677, 18.11], [4.05, 9.328, 18.124], [2.729, 6.634, 18.116], [5.615, 2.307, 18.112], [8.49, 10.951, 18.12], [6.259, 7.816, 18.124], [0.51, 3.491, 18.105], [3.377, 12.124, 18.119], [3.346, 3.949, 18.111], [6.218, 12.58, 18.118], [0.457, 8.268, 18.127], [4.705, 6.519, 19.977], [7.573, 2.182, 19.97], [1.816, 10.838, 20.001], [5.31, 3.83, 19.974], [8.174, 12.457, 19.996], [2.435, 8.164, 19.989], [1.773, 2.64, 19.969], [4.65, 11.29, 20.001], [7.536, 6.98, 19.992], [1.107, 5.463, 19.968], [3.98, 1.125, 19.982], [6.871, 9.785, 20.006], [6.935, 5.006, 21.836], [1.162, 0.656, 21.849], [4.064, 9.339, 21.885], [2.749, 6.633, 21.828], [5.596, 2.294, 21.839], [8.504, 10.95, 21.908], [6.276, 7.833, 21.874], [0.491, 3.483, 21.816], [3.388, 12.117, 21.896], [3.338, 3.947, 21.821], [6.213, 12.568, 21.878], [0.471, 8.277, 21.857]]}, "structure_relaxed_in_r2scan": {"lattice_angstrom": [[8.638, 0.0, 0.0], [0.0, 12.957, 0.0], [-1.043, -2.791, 40.525]], "species": ["Zr", "Zr", "Si", "Si", "Zr", "Si", "Zr", "Si", "Si", "Zr", "Si", "Zr", "Zr", "Si", "Zr", "Zr", "Si", "Zr", "Si", "Zr", "Zr", "As", "Si", "Si", "As", "As", "As", "Zr", "As", "As", "In", "In", "In", "In", "In", "In", "As", "As", "As", "As", "As", "As", "In", "In", "In", "In", "In", "In", "As", "As", "As", "As", "As", "As", "In", "In", "In", "In", "In", "In", "As", "As", "As", "As", "As", "As", "In", "In", "In", "In", "In", "In", "As", "As", "As", "As", "As", "As", "In", "In", "In", "In", "In", "In", "As", "As", "As", "As", "As", "As", "In", "In", "In", "In", "In", "In", "As", "As", "As", "As", "As", "As", "In", "In", "In", "In", "In", "In", "As", "As", "As", "As", "As", "As", "In", "In", "In", "In", "In", "In", "As", "As", "As", "As", "As", "As", "Si", "Zr", "Zr", "Zr", "Zr", "Zr", "Zr", "Zr", "Zr", "Si", "Zr", "Si", "Si", "Si", "Zr", "Zr", "Si", "Zr", "Si", "Zr", "Zr", "Zr", "Si", "Si", "Si", "Si", "Si", "Si", "Zr", "Zr", "Zr", "Zr", "Zr", "Zr", "Si", "Si", "Si", "Si", "Si", "Si", "Zr", "Zr", "Zr", "Zr", "Zr", "Zr", "Si", "Si", "Si", "Si", "Si", "Si", "Zr", "Zr", "Zr", "Zr", "Zr", "Zr", "Si", "Si", "Si", "Si", "Si", "Si", "Zr", "Zr", "Zr"], "cartesian_positions_angstrom": [[2.161, 8.244, -16.799], [-0.036, 4.953, -16.787], [2.776, 5.41, -16.785], [3.484, 10.915, -16.757], [5.764, 9.298, -16.756], [6.332, 6.61, -16.775], [5.011, 3.929, -16.725], [8.598, 9.757, -16.735], [0.552, 2.292, -16.69], [7.949, 12.569, -16.653], [5.697, 1.111, -16.648], [2.883, 0.669, -16.632], [4.328, 6.694, -14.99], [1.516, 6.29, -14.939], [7.92, 7.792, -14.917], [5.053, 12.057, -14.867], [6.774, 5.067, -14.817], [2.167, 3.475, -14.825], [7.329, 10.598, -14.796], [1.54, 10.938, -14.793], [7.225, 2.411, -14.728], [3.784, 9.374, -14.736], [0.914, 0.793, -14.693], [4.468, 1.976, -14.732], [2.93, 12.798, -13.439], [6.228, 6.691, -13.142], [2.73, 5.508, -13.085], [5.047, 4.085, -13.01], [8.538, 9.622, -12.976], [0.505, 2.394, -12.894], [6.056, 10.82, -11.935], [6.377, 1.879, -11.601], [2.137, 10.808, -11.58], [2.965, 2.219, -11.52], [1.474, 6.392, -10.922], [7.339, 6.48, -10.788], [6.368, 4.154, -9.984], [6.59, 12.766, -10.036], [2.275, 0.038, -9.997], [6.432, 8.832, -9.982], [2.215, 8.725, -9.931], [2.124, 4.142, -9.744], [0.092, 0.024, -8.482], [4.421, 12.902, -8.45], [8.613, 8.807, -8.424], [8.55, 4.216, -8.338], [4.367, 8.644, -8.384], [4.293, 4.295, -8.323], [4.337, 2.094, -6.866], [4.325, 6.485, -6.862], [4.331, 10.795, -6.854], [-0.015, 2.09, -6.832], [-0.023, 6.521, -6.942], [0.014, 10.888, -6.849], [6.478, 10.797, -5.344], [6.478, 2.16, -5.344], [6.478, 6.478, -5.344], [2.16, 10.797, -5.344], [2.16, 2.16, -5.344], [2.16, 6.478, -5.344], [6.478, 0.0, -3.818], [6.478, 4.319, -3.818], [6.478, 8.638, -3.818], [2.16, 0.0, -3.818], [2.16, 4.319, -3.818], [2.16, 8.638, -3.818], [0.0, 8.638, -2.29], [0.0, 0.0, -2.29], [0.0, 4.319, -2.29], [4.319, 8.638, -2.29], [4.319, 0.0, -2.29], [4.319, 4.319, -2.29], [0.0, 10.797, -0.764], [0.0, 2.16, -0.764], [0.0, 6.478, -0.764], [4.319, 10.797, -0.764], [4.319, 2.16, -0.764], [4.319, 6.478, -0.764], [2.16, 6.478, 0.764], [2.16, 10.797, 0.764], [2.16, 2.16, 0.764], [6.478, 6.478, 0.764], [6.478, 10.797, 0.764], [6.478, 2.16, 0.764], [2.16, 8.638, 2.29], [2.16, 0.0, 2.29], [2.16, 4.319, 2.29], [6.478, 8.638, 2.29], [6.478, 0.0, 2.29], [6.478, 4.319, 2.29], [4.319, 4.319, 3.818], [4.319, 8.638, 3.818], [4.319, 0.0, 3.818], [0.0, 4.319, 3.818], [0.0, 8.638, 3.818], [0.0, 0.0, 3.818], [4.319, 6.478, 5.344], [4.319, 10.797, 5.344], [4.319, 2.16, 5.344], [0.0, 6.478, 5.344], [0.0, 10.797, 5.344], [0.0, 2.16, 5.344], [6.456, 2.164, 6.824], [6.476, 6.485, 6.852], [6.499, 10.743, 6.877], [2.173, 2.177, 6.876], [2.171, 6.484, 6.882], [2.142, 10.818, 6.923], [6.388, 0.002, 8.307], [6.328, 4.324, 8.356], [2.046, 0.06, 8.442], [6.734, 8.582, 8.45], [2.369, 8.63, 8.47], [2.025, 4.32, 8.476], [4.292, 0.594, 9.793], [8.454, 0.755, 9.812], [0.283, 7.594, 9.841], [4.208, 4.976, 9.876], [4.582, 8.15, 9.971], [8.386, 4.108, 10.022], [8.506, 10.827, 10.695], [5.322, 3.797, 12.327], [4.56, 11.317, 12.31], [2.386, 8.096, 12.382], [7.451, 7.045, 12.374], [1.813, 2.715, 12.391], [8.146, 12.489, 12.397], [1.086, 5.511, 12.464], [7.664, 2.268, 12.446], [4.692, 6.545, 12.504], [6.818, 9.794, 12.497], [1.807, 10.833, 12.556], [3.986, 1.178, 12.635], [1.147, 0.67, 14.345], [6.192, 12.576, 14.337], [8.46, 10.92, 14.355], [6.921, 5.016, 14.34], [0.497, 3.544, 14.355], [2.714, 6.583, 14.368], [3.344, 12.158, 14.394], [3.36, 3.952, 14.382], [4.008, 9.319, 14.375], [5.669, 2.3, 14.381], [0.412, 8.25, 14.385], [6.197, 7.82, 14.394], [4.682, 6.524, 16.257], [7.596, 2.223, 16.243], [1.809, 10.845, 16.238], [5.314, 3.843, 16.245], [8.158, 12.47, 16.232], [2.41, 8.149, 16.249], [1.78, 2.645, 16.241], [4.645, 11.283, 16.238], [7.518, 6.959, 16.253], [1.104, 5.451, 16.244], [3.992, 1.13, 16.247], [6.856, 9.763, 16.249], [6.922, 5.018, 18.128], [1.152, 0.684, 18.131], [4.037, 9.338, 18.139], [2.729, 6.622, 18.142], [5.613, 2.299, 18.131], [8.485, 10.943, 18.141], [6.246, 7.82, 18.141], [0.49, 3.497, 18.13], [3.361, 12.131, 18.139], [3.333, 3.932, 18.126], [6.202, 12.572, 18.125], [0.443, 8.256, 18.137], [4.71, 6.531, 20.016], [7.57, 2.194, 20.012], [1.817, 10.84, 20.032], [5.302, 3.832, 20.003], [8.161, 12.46, 20.028], [2.424, 8.17, 20.014], [1.77, 2.629, 20.005], [4.649, 11.286, 20.028], [7.541, 6.973, 20.026], [1.107, 5.443, 20.008], [3.977, 1.116, 20.01], [6.863, 9.767, 20.035], [6.917, 5.014, 21.884], [1.151, 0.671, 21.908], [4.047, 9.347, 21.914], [2.747, 6.624, 21.882], [5.593, 2.284, 21.892], [8.508, 10.942, 21.945], [6.271, 7.839, 21.93], [0.481, 3.489, 21.874], [3.375, 12.118, 21.937], [3.322, 3.927, 21.865], [6.199, 12.553, 21.93], [0.468, 8.262, 21.915]]}}], "notes_on_the_results": {"notes": ["in cells 1, 2, 3 and 4 the two interfaces together are rich in the semiconductor's anions, as the search could choose among a face's endings and add atoms; a real contact with fewer to draw on could have another barrier", "at electron barriers under 0.11 eV the Fermi level is inside r²SCAN's own conduction band, whose electrons may hold the barrier up", "in 2 of its 4 cells the two crystals have mixed, so the interface isn't abrupt: the barrier there is that of the mixed layer found, and not of the contact's own crystal and face, and the interface energy includes the heat of that reaction, as far as this thin cell and short search let it go", "the search could add or remove atoms at the chemical potentials given, as if from a reservoir, and the interface energy includes what that gained; had the two crystals been their only source, with pure elements left over, the same cells would give 1.58 J/m², or less if those elements reacted in turn"]}, "run_times": ["structure search with the learned potential PET-MAD, 4 runs (161 to 214 atoms): 524 to 983 s each on 16 vCPUs (AMD EPYC, Intel Xeon).", "r²SCAN relaxation in our DFT code (161 atoms): 180 s on 16 vCPUs (AMD EPYC).", "r²SCAN single point in our DFT code (161 atoms): 391 s on 60 vCPUs (AMD EPYC).", "r²SCAN relaxation in our DFT code, 3 runs (193 to 214 atoms): 140 to 737 s each on 60 vCPUs (AMD EPYC, Intel Xeon).", "r²SCAN single point in our DFT code, 3 runs (193 to 214 atoms): 140 to 216 s each on 60 vCPUs (AMD EPYC)."]}